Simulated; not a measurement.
{"formula": "Ca2Cu3AgP4", "space_group": "P-4m2", "property": "optical response and colour of a metal", "method": {"name": "r²SCAN", "program": "dft", "known_error": "In our tests on 21 metals, its reflectance near 633 nm missed the measured one by 4 percentage points in the median, but by 19 to 28 in copper, TiN and AuAl₂, and in an earlier test by 38 in VN."}, "notes": ["The spectrum is that of independent particles, without local fields or spin–orbit coupling. The free electrons' damping isn't calculated, but taken as 0.1 eV. The transitions between bands are smeared by 0.1 eV, and their lifetimes, which would smooth peaks and dips, are left out.", "A reflectance is a flat surface's at normal incidence, and the colour is that of its mirror reflection in daylight. They and ε are means over polarisations. The film is free-standing and has that mean ε, and the sunlight is AM1.5G. The sphere is far smaller than the wavelength, and a value for a range is a mean over photon energy. The dip is the lowest clear local minimum from 390 to 750 nm, and its place is only rough.", "r²SCAN puts the filled d bands of Cu too high, so any transitions from them begin too low, in a true metal by some tenths of an eV.", "The lowest plasmon is taken as the first energy at which ε₁ rises through zero with an ε₂ under 2, or under 5 if that zero is sharp. The strongest peak of energy loss can lie far higher. Over 8 eV ε₁ often grazes zero, so the plasmon can be many eV wide, and another zero could have counted. Its energy hasn't been tested against measurement."], "values": {"unscreened_plasma_energy_of_free_electrons_eV": 4.18, "least_unscreened_plasma_energy_over_polarisations_eV": 2.31, "polarisation_of_plasmon_and_onset": "across c", "lowest_plasmon_eV": 16.21, "interband_onset_eV": null, "reflectance_percent": {"450 nm": 36, "550 nm": 33, "633 nm": 36, "650 nm": 39}, "permittivity_at_633_nm": {"ε1": 4.8, "ε2": 4.7}, "dip_in_reflectance": {"wavelength_nm": 580, "reflectance_percent": 31}, "interband_ε2": {"0.5 eV": 53, "0.75 eV": 19, "1 eV": 13, "1.25 eV": 12, "1.5 eV": 6.4, "2 eV": 4.5, "3 eV": 10, "5 eV": 9.0}, "colour_CIELAB": {"L*": 65, "a*": -1, "b*": -4, "C*": 4}, "sunlight_absorbed_by_an_opaque_piece_percent": 50, "daylight_through_a_10_nm_film_percent": 45, "width_of_hyperbolic_range_eV": 0.44, "absorption_of_a_small_sphere_in_water_um2_per_um3": {"400 to 700 nm": 16, "700 to 1350 nm": 8.0}, "mean_interband_ε2_from_800_to_2500_nm": 17}, "structure": {"cell": {"a": 4.078, "c": 9.974}, "sites": [["Ca", "2g", 0, 0.5, 0.254], ["Cu", "1a", 0, 0, 0], ["Cu", "2g", 0, 0.5, 0.6225], ["Ag", "1b", 0.5, 0.5, 0], ["P", "1c", 0.5, 0.5, 0.5], ["P", "1d", 0, 0, 0.5], ["P", "2g", 0, 0.5, 0.8515]], "relaxed_in": "r²SCAN", "starting_structure": "a calculated one from the Alexandria database"}, "ground_state": {"method": "r²SCAN", "program": "dft", "energy_above_hull_meV_per_atom": 98, "magnetic_order": "none"}, "notes_on_the_results": {"notes": ["The free electrons' plasma energy is 4.18 eV (4.8 across c and 2.3 along c). The plasmon is given for light polarised across c, where the crystal conducts best. That polarisation's ε₁ first rises through zero at 2.01 eV, but with an ε₂ of 5.0 that is too damped to count as a plasmon. With such a loss a zero counts only if its width is under a fifth of its energy, and this one's width is 0.62 eV. The lowest zero that is sharp, or has little loss, is the plasmon at 16.21 eV.", "Up to 8 eV, the mean ε₂ of the transitions between bands has local peaks of 13 at 2.5 eV and 14 at 3.7 eV. For light polarised across c, the ε₂ of the transitions between bands is already over 1 at 0.3 eV, the lowest energy that is looked at, so no onset is given. A clear window, in which it stays under 1 just above the plasmon, is looked for only where the plasmon lies under 5 eV.", "At 633 nm, by axis, ε is −0.77 + 5.0i across c and 16 + 4.1i along c. Depending on the polarisation, it reflects 35% across c and 37% along c, a contrast of 2 points.", "Between 0.5 and 5 eV, a small sphere of it in water absorbs with its most prominent peak at 1.85 eV, where its cross-section for each volume is 25 μm² per μm³ and ε is −2.7 + 5.3i for the polarisation that absorbs most. By 5 eV that cross-section has risen further, to 53. The sphere's plasmon needs ε₁ near −3.5 and a small ε₂.", "From 1.23 eV to 1.67 eV the crystal is hyperbolic: ε₁ is negative for one polarisation and positive for another, and in both larger in size than ε₂. The loss matters least at 1.40 eV, where ε is −14 + 11i across c and 9.7 + 3.2i along c. Its lower end is set by the negative ε₁, and just beyond it ε is −18 + 18i across c. Its upper end is set by the negative ε₁, and just beyond it ε is −6.3 + 6.3i across c."]}, "run_times": {"this_property": ["r²SCAN single point with independent-particle optics (10 atoms, 384 k-points, 192-point k-mesh for the optics, 120 bands, k·p interpolation between the k-points): 98 s on 4 vCPUs (Intel Xeon)."]}}